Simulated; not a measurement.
{"formula": "Ac3Cu2CoO9", "space_group": "P-3m1", "property": "band gap", "method": {"name": "HSE06, without phonons or spin–orbit coupling", "program": "dft", "known_error": "In our tests on 44 magnetic insulators of 3d metals, HSE06 missed the measured gap, mostly an edge of absorption, by 0.7 eV on average, and was usually too wide."}, "notes": ["Whether the gap is direct is judged in the zone of the magnetic cell, which is twice as large as the crystal's primitive cell and folds its bands.", "HSE06 can hold up moments and open a false gap in a compound that is really a metal, as many with one d electron or a mixed valence are.", "HSE06 with spin–orbit coupling isn't set up here for magnets.", "Spin–orbit coupling, which is left out, may change this gap.", "The remaining notes are on the crystal's structure and ground state.", "r²SCAN binds monovalent Cu in oxides too weakly against divalent Cu and the metal, by about 0.1 eV for each Cu atom in our test against measurement. So it makes Cu₂O unstable against CuO and Cu, though the real one is stable.", "r²SCAN+U can choose the wrong magnetic order, or give one to a crystal that really has none."], "caution": "The crystal's structure or ground state is in some doubt; see the notes after the results.", "values": {"band_gap_eV": 0.45, "gap_type": "indirect", "least_direct_gap_eV": 0.53, "band_gap_with_spin_orbit_eV": null, "sizes_of_the_largest_moments_within_atomic_spheres_μB": {"Co": 1.7, "Cu": 0.94, "O": 0.15}}, "structure": {"cell": {"a": 5.535, "c": 6.788}, "sites": [["Cu", "2d", "1/3", "2/3", 0.3336], ["Co", "1a", 0, 0, 0], ["Ac", "1b", 0, 0, 0.5], ["Ac", "2d", "1/3", "2/3", 0.833], ["O", "3f", 0.5, 0, 0.5], ["O", "6i", 0.1642, 0.8358, 0.1649]], "relaxed_in": "r²SCAN+U (U = 2.3 eV on Co)", "starting_structure": "a calculated one from the Alexandria database"}, "ground_state": {"method": "r²SCAN+U", "program": "dft", "energy_above_hull_meV_per_atom": 19, "band_gap_eV": 0.0, "band_gap_with_spin_orbit_eV": 0.0, "magnetic_order": "antiferromagnetic"}, "notes_on_the_results": {"notes": ["The remaining notes are on the crystal's structure and ground state.", "In its magnetic order, a distortion strains the crystal by up to 0.7% and shifts atoms by up to 0.02 Å, which is averaged out in the structure that is given.", "The crystal comes out as a metal with its U, which suits insulators: a U favours moments, and an order of charges or orbitals that would open a gap can be missed."]}, "run_times": {"this_property": ["HSE06 single point with band energies, 4 runs (30 atoms, 12 k-points, spin-polarised): from 56 s (bands at 3 k-points) to 2.1 min (bands at 12 k-points) on 32 vCPUs, summing to 6.2 min.", "PBEsol+U single point, 6 runs (30 atoms, 8 k-points, spin-polarised): 57 s to 6.1 min each on 4 vCPUs (Intel Xeon), summing to 16 min.", "PBEsol+U search for the lowest filling of the orbitals (30 atoms, 8 k-points, spin-polarised, light settings): 8.6 min on 4 vCPUs (Intel Xeon).", "Together these used 5.0 vCPU-hours."]}}